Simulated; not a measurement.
{"formula": "CaAu9Al2", "space_group": "I4_1/amd", "property": "relaxed structure and formation energy", "method": {"name": "r²SCAN", "program": "our DFT code", "known_error": "On alloys and other crystals with few anions or none in our tests, it missed measured formation enthalpies by 0.05 eV per atom and volumes by 1.5% on average. Its competing phases and elements may have used any of our builds. Put on one zero, their energies agreed within 0.13 meV per atom in nine of ten, but about one magnetic run in fifty ended in another state."}, "notes": ["A learned potential took the relaxation's first steps, and DFT finished it. No distortion of lower symmetry was looked for, except any that an order of spins or orbitals brings, so the crystal may be unstable against one.", "The values with spin–orbit coupling rest on a further run, with no atom moved. All the others leave it out. In our tests on six compounds, our DFT code and VASP differed by 0.01 eV per atom on average in the coupling's effect on the formation energy.", "The hull is built from a list of measured and predicted phases of these elements, in the same method. Most of those were relaxed by a learned potential and then loosely by DFT, which in a few left the potential's cell as it was.", "In our tests the cohesive energies of 22 transition metals missed by 0.4 eV per atom on average, and a compound carries its elements' errors in proportion.", "The states at the Fermi level are averaged over about 0.1 eV.", "A label such as Au1 counts that element's sites, in the structure's order.", "The formation energy is relative to fcc Ca, fcc Au and fcc Al.", "Our list of phases has no other structure of this formula, so none was compared."], "structure": {"origin_choice": 2, "cell": {"a": 11.246, "c": 7.047}, "sites": [["Ca", "4a", 0, 0.75, 0.125], ["Au", "4b", 0, 0.25, 0.375], ["Au", "32i", 0.1213, 0.057, 0.1755], ["Al", "8d", 0, 0, 0.5]], "relaxed_in": "r²SCAN", "before_relaxation": {"source": "a calculated one from the Alexandria database", "space_group": "I4_1/amd", "origin_choice": 2, "cell": {"a": 11.385, "c": 7.08}, "sites": [["Ca", "4a", 0, 0.75, 0.125], ["Au", "4b", 0, 0.25, 0.375], ["Au", "32i", 0.1213, 0.0577, 0.1752], ["Al", "8d", 0, 0, 0.5]]}}, "values": {"formation_energy_eV_per_atom": -0.356, "energy_above_hull_meV_per_atom": 40, "cohesive_energy_eV_per_atom": 3.7, "band_gap_eV": 0.0, "states_at_fermi_level_per_eV_per_atom": 0.32, "unenhanced_sommerfeld_coefficient_mJ_per_K2_per_mol_of_atoms": 0.76, "density_g_per_cm3": 13.91, "volume_Å3_per_atom": 18.57, "magnetic_order": "none", "formation_energy_with_spin_orbit_eV_per_atom": -0.37, "band_gap_with_spin_orbit_eV": 0.0, "states_at_fermi_level_with_spin_orbit_per_eV_per_atom": 0.33, "dimensions_of_bonding": 3, "is_polar": false, "nearest_neighbours_Å": {"Au–Al": 2.66, "Au–Au": 2.73, "Ca–Au": 3.32}, "neighbours": {"Ca": "18 Au (8 at 3.32, 2 at 3.52 and 8 at 3.73 Å)", "Au1": "8 Au at 2.92 Å, 4 Al at 2.95 Å and 2 Ca at 3.52 Å", "Au2": "2 Al at 2.66 and 2.74 Å, 8 Au at 2.73 to 3.08 Å and 2 Ca at 3.32 and 3.73 Å", "Al": "10 Au (4 at 2.66, 4 at 2.74 and 2 at 2.95 Å)"}, "shortest_distances_of_other_pairs_Å": {"Ca–Al": 3.86}, "lowest_mixture_of_other_formulas": [{"formula": "Au4Al", "space_group": "P2_13", "share_of_atoms": 0.417, "formation_energy_eV_per_atom": -0.212, "structure_is_from": "the Materials Project"}, {"formula": "Ca2Au9Al3", "space_group": "C2/c", "share_of_atoms": 0.389, "formation_energy_eV_per_atom": -0.598, "structure_is_from": "Alexandria"}, {"formula": "CaAu6", "space_group": "C2/c", "share_of_atoms": 0.194, "formation_energy_eV_per_atom": -0.388, "structure_is_from": "OQMD"}], "energy_above_that_mixture_meV_per_atom": 40}, "notes_on_the_results": {"notes": ["The relaxed crystal is itself among the listed phases, one from Alexandria.", "No lower state came from starting with parallel spins."]}, "run_times": {"relaxation_and_ground_state": ["The learned potential PET-MAD, first guess at the structure, which DFT may not use (24 atoms): 13 s on 4 vCPUs (AMD EPYC).", "Our DFT code, r²SCAN single point, 2 runs (24 atoms): 36 s (96 k-points, light settings) and 46 s (24 k-points, spin-polarised) on 4 vCPUs (Intel Xeon).", "Our DFT code, r²SCAN single point, 3 runs (24 atoms): from 17 s (96 k-points, spin-polarised, light settings) to 25 s (256 k-points) on 16 vCPUs (Intel Xeon), summing to 65 s.", "Our DFT code, r²SCAN relaxation, 2 runs (24 atoms): 13 s (96 k-points, 6 steps) and 51 s (256 k-points, 5 steps) on 16 vCPUs.", "Our DFT code, r²SCAN single point with band energies (24 atoms, 96 k-points, bands at 72 k-points): 51 s on 16 vCPUs (Intel Xeon).", "Our DFT code, r²SCAN single point with density of states (24 atoms, 45 k-points, 360-point k-mesh for the density of states): 12 s on 16 vCPUs (AMD EPYC).", "Our DFT code, r²SCAN+SOC single point with density of states (24 atoms, 45 k-points, 360-point k-mesh for the density of states): 74 s on 16 vCPUs (Intel Xeon).", "Together these used 77 vCPU-minutes."]}}